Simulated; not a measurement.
{"formula": "Tl4UO2(PO4)2", "space_group": "P4_2/nmc", "property": "relaxed structure and formation energy", "method": {"name": "r²SCAN", "program": "dft", "known_error": "On compounds of Pa to Cm in our tests, with or without rVV10, it missed over 50 measured formation enthalpies by 0.07 to 0.08 eV per atom and 147 volumes by 2.2% on average. Its competing phases and elements may have used any of our builds. Put on one zero, their energies agreed within 0.13 meV per atom in nine of ten, but about one magnetic run in fifty ended in another state."}, "notes": ["A learned potential took the relaxation's first steps, and DFT finished it. No distortion of lower symmetry was looked for, except any that an order of spins or orbitals brings, so the crystal may be unstable against one.", "The values with spin–orbit coupling rest on a further run, with no atom moved. All the others leave it out. With Pa to Cm we haven't tested the coupling's effect on the formation energy against measurement, and it can differ much between functionals and between programs.", "The hull is built from a list of measured and predicted phases of these elements, in the same method. Most of those were relaxed by a learned potential and then loosely by DFT, which in a few left the potential's cell as it was.", "In our tests the cohesive energies of Th to Cm missed by up to 1 eV per atom.", "Without spin–orbit coupling, which lowers free atoms of Tl, Pb, Bi and Po, the cohesive energy is too high.", "A label such as O1 counts that element's sites, in the structure's order.", "Our list of phases has no other structure of this formula, so none was compared.", "Uranium has no stable isotope, so this crystal is radioactive.", "Where empty 5f levels set the gap, that in r²SCAN can be far narrower than a hybrid functional's, and we haven't tested it against measurement.", "With spin–orbit coupling a gap in r²SCAN is usually too narrow, so it needn't be nearer the real one than the gap without."], "caution": "Some of these results are doubtful; see the notes after them.", "structure": {"origin_choice": 2, "cell": {"a": 6.939, "c": 12.388}, "sites": [["Tl", "8g", 0.25, 0.0008, 0.5772], ["U", "2a", 0.75, 0.25, 0.75], ["P", "4d", 0.25, 0.25, 0.3335], ["O", "4c", 0.75, 0.25, 0.6021], ["O", "8g", 0.25, 0.068, 0.9027], ["O", "8g", 0.25, 0.0736, 0.2543]], "relaxed_in": "r²SCAN", "before_relaxation": {"source": "a guess, made by putting other elements into another crystal's structure, and relaxing or resizing it with learned potentials", "space_group": "P4_2/nmc", "origin_choice": 2, "cell": {"a": 6.91, "c": 12.567}, "sites": [["Tl", "8g", 0.25, 0.0012, 0.5756], ["U", "2a", 0.75, 0.25, 0.75], ["P", "4d", 0.25, 0.25, 0.3305], ["O", "4c", 0.75, 0.25, 0.6029], ["O", "8g", 0.25, 0.0675, 0.8984], ["O", "8g", 0.25, 0.0733, 0.2525]]}}, "values": {"formation_energy_eV_per_atom": -2.177, "energy_above_hull_meV_per_atom": 0, "cohesive_energy_eV_per_atom": 5.06, "band_gap_eV": 1.94, "gap_is_direct": true, "least_direct_gap_eV": 1.94, "density_g_per_cm3": 7.11, "volume_Å3_per_atom": 17.54, "magnetic_order": "none", "formation_energy_with_spin_orbit_eV_per_atom": -2.143, "band_gap_with_spin_orbit_eV": 1.82, "least_direct_gap_with_spin_orbit_eV": 1.82, "dimensions_of_bonding": 3, "is_polar": false, "nearest_neighbours_Å": {"P–O": 1.53, "U–O": 1.83, "Tl–O": 2.82}, "neighbours": {"Tl": "7 O (3 at 2.82, 2 at 3.04 and 2 at 3.05 Å) and 2 Tl at 3.46 and 3.48 Å", "U": "6 O (2 at 1.83 and 4 at 2.25 Å, the nearest two 180° apart) [UO₆ octahedron, uneven bonds]", "P": "4 O (2 at 1.53 and 2 at 1.57 Å)", "O1": "1 U at 1.83 Å and 2 Tl at 2.82 Å", "O2": "1 P at 1.53 Å and 4 Tl (2 at 2.82 and 2 at 3.04 Å)", "O3": "1 P at 1.57 Å, 1 U at 2.25 Å and 2 Tl at 3.05 Å"}, "lowest_mixture_of_other_formulas": [{"formula": "Tl3PO4", "space_group": "P6_3", "share_of_atoms": 0.507, "formation_energy_eV_per_atom": -1.68, "structure_is_from": "the Materials Project"}, {"formula": "Tl2UO2(PO4)2", "space_group": "P-1", "share_of_atoms": 0.204, "formation_energy_eV_per_atom": -2.264, "structure_is_by_analogy": true}, {"formula": "UO(PO4)", "space_group": "C2/c", "share_of_atoms": 0.19, "formation_energy_eV_per_atom": -3.007, "structure_is_by_analogy": true}, {"formula": "Tl2U2O7", "space_group": "Imma", "share_of_atoms": 0.1, "formation_energy_eV_per_atom": -2.669, "structure_is_by_analogy": true}], "energy_above_that_mixture_meV_per_atom": -28}, "notes_on_the_results": {"notes": ["Through its 7 O, Tl shares faces with 2 Tl, edges with 2 Tl and 2 P, and corners with 4 Tl, 3 U and 2 P. Through its 6 O, U shares corners with 12 Tl and 4 P. Through its 4 O, P shares edges with 4 Tl, and corners with 4 Tl and 2 U.", "The formation energy is relative to hcp Tl, α-U, black P (measured enthalpies usually start from red P or else from white P, which lies higher) and O₂ molecules.", "The relaxed crystal is itself among the listed phases, one built by analogy with a form of K₄UP₂O₁₀.", "No moments survive from a start with parallel spins.", "The band gap is direct, at a point near k = (0.33, 0, 0.5). The conduction bands are as low at X, to within 0.01 eV. Here k is in the reciprocal axes of the conventional cell.", "Its band edges weren't searched for again with spin–orbit coupling, so its gap with that may be too wide."]}, "run_times": {"relaxation_and_ground_state": ["The learned potential PET-OMat, first guess at the structure, which DFT may not use (34 atoms): 14 s on 4 vCPUs (AMD EPYC).", "r²SCAN single point, 2 runs (34 atoms): 23 s (18 k-points) and 47 s (16 k-points, spin-polarised) on 4 vCPUs (Intel Xeon).", "r²SCAN relaxation, 2 runs (34 atoms): 48 s (64 k-points, 2 steps) and 56 s (16 k-points, 10 steps) on 16 vCPUs (Intel Xeon).", "r²SCAN single point with band energies, 2 runs (34 atoms, 16 k-points): 20 s (bands at 31 k-points) and 24 s (bands at 29 k-points) on 16 vCPUs (Intel Xeon).", "r²SCAN+SOC single point with band energies (34 atoms, 18 k-points, bands at 11 k-points): 66 s on 16 vCPUs (Intel Xeon).", "Together these used 63 vCPU-minutes."]}}